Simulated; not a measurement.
{"formula": "SrBi5", "space_group": "Cmmm", "property": "orbital make-up of the electronic states", "method": {"name": "r²SCAN+rVV10, with Löwdin's projections of the states", "program": "our DFT code", "known_error": "In our tests on 61 crystals, our DFT code and VASP agreed within 0.05 eV on a centre and 1 point on a share nine times in ten, but another choice of orbitals often changes a share by 10 to 60% of itself, and typically moves a centre by 0.1 eV, or by 0.3 for an early metal's d and 0.7 for a metal's p."}, "notes": ["Our DFT code projects the states on free atoms' orbitals, made orthogonal by Löwdin's method, and our own script averages over energy, so counts and shares are approximate.", "A shell's centre is the mean energy of the middle 80% of its filled states, over all its element's atoms, and its marks are the means around their 10% and 90% points. Its count includes its share of the bonds, so a formally empty shell has one too.", "Energies are from the Fermi level, and states are counted down to −17 eV. A shell may have gaps between its marks, so its centre is a mean and needn't be a level. Weight in a distant band can pull a mark far out, and the centre too.", "Densities of states are of both spins, and are converged to about 5%, except beside narrow peaks and in dips. Those at the Fermi level are averaged over about 0.1 eV, so beside a steep edge they take in its tail.", "The rest of the states lies in shells that aren't named, such as most elements' outer s, or in no orbital, as between the atoms. Most metals' empty p shells aren't projected on, so their neighbours' counts and shares take in part of that weight.", "The empty d shell of Sr is projected on for the shares, and not for the counts.", "The d shell of Sr is wide enough to take in part of the neighbours' states, so its weight at the Fermi level can be too high.", "These states are calculated without spin–orbit coupling, which would split Bi 6p."], "structure": {"cell": {"a": 5.173, "b": 16.567, "c": 4.452}, "sites": [["Sr", "2a", 0, 0, 0], ["Bi", "2c", 0.5, 0, 0.5], ["Bi", "4i", 0, 0.3485, 0], ["Bi", "4j", 0, 0.1858, 0.5]], "relaxed_in": "r²SCAN+rVV10", "starting_structure": "a calculated one from the Alexandria database"}, "values": {"filled_shells": {"Bi 6s": {"electrons_per_atom": 1.9, "centre_eV": -10.82, "lower_mark_eV": -12.5, "upper_mark_eV": -6.7}, "Bi 6p": {"electrons_per_atom": 3.3, "centre_eV": -2.56, "lower_mark_eV": -6.1, "upper_mark_eV": -0.5}}, "states_at_the_fermi_level_per_eV_per_atom": 0.48, "mean_states_per_eV_per_atom_in_ranges_from_the_fermi_level": {"−1.5 to 0 eV": 0.58, "−0.3 to 0 eV": 0.48, "0 to 0.3 eV": 0.42, "0 to 1.5 eV": 0.52}, "shares_at_the_fermi_level_percent": {"Bi 6p": 84, "Sr 4d": 8, "Bi 6s": 5, "the rest": 3}, "states_at_the_fermi_level_per_eV_per_atom_of_its_element": {"Sr 4d": 0.23, "Bi 6s": 0.03, "Bi 6p": 0.48}}, "ground_state": {"method": "r²SCAN+rVV10", "program": "our DFT code", "energy_above_hull_meV_per_atom": 99, "magnetic_order": "none"}, "notes_on_the_results": {"notes": ["Within 1.5 eV of the Fermi level the density of states, per eV and atom and averaged over about 0.1 eV, is highest (0.72) at −0.45 eV. Within 1.5 eV of the Fermi level it is lowest (0.40) at +0.20 eV."]}, "run_times": {"this_property": ["Our DFT code, r²SCAN+rVV10 single point with density of states, 2 runs (6 atoms, 392 k-points, 2,535-point k-mesh for the density of states): 20 to 25 s each on 16 vCPUs (AMD EPYC).", "Of these, the runs added for the analysis of the shells (methods run: r²SCAN+rVV10) used 5.3 vCPU-minutes.", "Of these, the runs added for the analysis of the Fermi level (methods run: r²SCAN+rVV10) used 6.7 vCPU-minutes.", "A calculation may also rest on runs that weren't added for it."]}}